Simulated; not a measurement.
{"formula": "CaLaTi2O6", "space_group": "P2", "property": "magnetic ground state among collinear orders", "method": {"name": "r²SCAN+U (U = 1.4 eV on Ti)", "program": "dft", "known_error": "On oxides and halides with a U in our tests, it told rightly whether a magnet has a net moment or is an antiferromagnet in 158 of 184, missed measured ordered moments by 0.3 μB on average, and gave an order to 10 of 11 that really have none. Its competing phases and elements may have used any of our builds. Put on one zero, their energies agreed within 0.13 meV per atom in nine of ten, but about one magnetic run in fifty ended in another state."}, "notes": ["The moments are spins alone, and a site's is that within a sphere whose radius is about 0.4 of its atom's shortest bond.", "A label such as Ti1 counts that element's sites, in the structure's order.", "The crystal lies 12 meV per atom above another structure of this formula, one built by analogy with a form of CaPrTi₂O₆, in space group Pc.", "A U can give moments to a compound with one d electron that really has none, as it does the metal SrVO₃, and VO₂, whose ions really pair.", "With a U, an order of the d orbitals can distort a crystal far more than it really does."], "caution": "Some of these results are doubtful; see the notes after them.", "structure": {"cell": {"a": 5.548, "b": 5.569, "c": 7.709, "beta": 90.77}, "sites": [["Ca", "1a", 0, 0, 0], ["Ca", "1d", 0.5, 0.5004, 0.5], ["La", "1b", 0, 0.0257, 0.5], ["La", "1c", 0.5, 0.5269, 0], ["Ti", "2e", 0.0001, 0.5159, 0.2491], ["Ti", "2e", 0.4986, 0.0153, 0.7491], ["O", "1a", 0, 0.4252, 0], ["O", "1b", 0, 0.5978, 0.5], ["O", "1c", 0.5, 0.0983, 0], ["O", "1d", 0.5, 0.9262, 0.5], ["O", "2e", 0.2339, 0.771, 0.7979], ["O", "2e", 0.2414, 0.2682, 0.2985], ["O", "2e", 0.2498, 0.7556, 0.2043], ["O", "2e", 0.2555, 0.284, 0.7046]], "relaxed_in": "r²SCAN+U (U = 1.4 eV on Ti)", "starting_structure": "a calculated one, made by putting other elements into a structure from the Materials Project or the Crystallography Open Database and relaxing it with the learned potential PET-OMat"}, "values": {"magnetic_order": "antiferromagnetic", "kind_of_order_is_decided_in_this_method": false, "net_moment_μB_per_formula_unit": 0.0, "site_moments_μB": {"Ti1": [0.11, -0.11], "Ti2": [0.58, -0.58]}, "list_of_orders": [{"order": "parallel spins", "energy_meV_per_magnetic_atom": 0}, {"order": "spins opposed in 1/6 of the Ti–Ti pairs at 3.88 Å, 1/6 at 3.91 Å and 1/3 at 5.47 Å", "energy_meV_per_magnetic_atom": 13.6}, {"order": "spins opposed in none of the Ti–Ti pairs at 3.88 Å, all at 3.91 Å and all at 5.47 Å", "energy_meV_per_magnetic_atom": 30}, {"order": "spins opposed in 1/3 of the Ti–Ti pairs at 3.88 Å, 2/3 at 3.91 Å and 1/3 at 5.47 Å", "energy_meV_per_magnetic_atom": 37}]}, "ground_state": {"method": "r²SCAN+U", "program": "dft", "energy_above_hull_meV_per_atom": 12}, "notes_on_the_results": {"notes": ["By their coarse meshes of k-points, the list's energies can be several meV off.", "The crystal's structure is within 0.1 Å of space group C2.", "The crystal's relaxation began in space group R32 with 10 atoms in the primitive cell, and didn't keep that symmetry.", "The magnetic order is undecided, since the states that were compared may fill their orbitals differently. The values are for the one that ends lowest. Spins are parallel out to 3.84 Å, and opposed in all of the Ti2–Ti2 pairs at 3.87 Å and in none at 5.55 Å. The spins form (001) layers 3.9 Å apart, two up and two down. The pairs that O bridges at over 140° are Ti–O–Ti at 3.84 Å (151°), all parallel; and Ti–O–Ti at 3.87 Å (153°), all opposed.", "This is the lowest state found from 11 collinear starts. The list's distances and energies, per magnetic atom, are from rougher runs with fewer k-points, on the structure relaxed from parallel spins. The order that ends lowest has none at 3.88 Å, all at 3.91 Å and none at 5.47 Å opposed. With the two compared states relaxed and with the full k-points, this state lies 39 meV per magnetic atom below parallel spins. The list leaves out further states, from +43 up. The atoms that count as magnetic here are half of the Ti.", "This order ends lower than any in the list, after a relaxation that strains the crystal by up to 1.5% and shifts atoms by up to 0.26 Å.", "This order drops a symmetry axis through the Ti ions, whose partly filled d level can then take a filling of its orbitals that parallel spins may have missed. So its difference from parallel spins may not be a coupling of the spins, and the order is in doubt.", "The electrons with a U may settle in several states, and this is the lowest that a search found in this cell. The orbitals with a U have less symmetry than the starting structure, and the atoms were free to follow."]}}